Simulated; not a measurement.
{"formula": "RbK2AsCl6", "space_group": "R3", "property": "Bader charges", "method": {"name": "r²SCAN+rVV10, with Bader's analysis of the density", "program": "our DFT code", "known_error": "In our tests on over 100 crystals, our DFT code's and VASP's mean charges of an element differed by 0.01 e in the median, and by about 0.3 e at most, in perchlorates, where our DFT code's match a calculation with all the electrons."}, "notes": ["A Bader charge is not an oxidation state: in a salt it's usually smaller, and in an alloy it also counts how the atoms share the space.", "Our own script averages the atoms' charges, and gives any maximum of the density on a bond between two like atoms of a non-metal or metalloid to those atoms.", "The remaining notes are on the crystal's structure and ground state.", "The gap of a halide in r²SCAN+rVV10 is typically 25 to 35% too narrow, by our tests."], "values": {"mean_charges_e": {"Rb": 0.86, "K": 0.87, "As": 1.39, "Cl": -0.67}, "mean_basin_volumes_Å3": {"Rb": 27.4, "K": 22.0, "As": 14.1, "Cl": 35.5}}, "structure": {"cell": {"a": 7.599, "c": 18.85}, "sites": [["Rb", "3a", 0, 0, 0], ["K", "3a", 0, 0, 0.2107], ["K", "3a", 0, 0, 0.7251], ["As", "3a", 0, 0, 0.5111], ["Cl", "9b", 0.0177, 0.7496, 0.5901], ["Cl", "9b", 0.0739, 0.3662, 0.1045]], "relaxed_in": "r²SCAN+rVV10", "starting_structure": "a calculated one from the Alexandria database"}, "ground_state": {"method": "r²SCAN+rVV10", "program": "our DFT code", "energy_above_hull_meV_per_atom": 69, "magnetic_order": "none"}, "notes_on_the_results": {"notes": ["The basins leave out 5% of the cell, where the density is under 0.001 electrons per bohr³."]}, "run_times": {"this_property": ["Our DFT code, r²SCAN+rVV10 single point with Bader charges (10 atoms, 5×5×5 k-mesh): 36 s on 4 vCPUs (Intel Xeon)."]}}